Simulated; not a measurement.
{"formula": "RbCoF3", "space_group": "Pm-3m", "property": "relaxed structure and ground state", "method": {"name": "PBE", "program": "dft", "in_general": "The crystal is relaxed with density functional theory in a plane-wave PAW code, using PBE, a GGA functional, with spin. DFT starts from a learned potential's guess (PET-MAD or PET-OMat) where that lies near the starting structure, and from the starting structure too where the guess goes far. A few collinear magnetic orders are tried wherever a moment survives, and the relaxation keeps the starting symmetry unless such an order lowers it. All this is at 0 K, for perfectly ordered crystals, without zero-point energy, spin–orbit coupling, a Hubbard U or long-range dispersion forces."}, "structure": {"cell": {"a": 4.175}, "sites": [["Rb", "1a", 0, 0, 0], ["Co", "1b", 0.5, 0.5, 0.5], ["F", "3c", 0, 0.5, 0.5]], "relaxed_in": "PBE", "starting_structure": "a calculated one from the Materials Cloud three-dimensional crystals database, as copied in the data set Massive Atomic Diversity", "before_relaxation": {"space_group": "Pm-3m", "cell": {"a": 4.081}, "sites": [["Rb", "1a", 0, 0, 0], ["Co", "1b", 0.5, 0.5, 0.5], ["F", "3c", 0, 0.5, 0.5]]}}, "values": {"volume_Å3_per_atom": 14.55, "density_g_per_cm3": 4.6, "formation_energy_eV_per_atom": -2.171, "band_gap_eV": 0.73, "least_direct_gap_eV": 0.74, "magnetic_order": "antiferromagnetic", "net_spin_moment_μB_per_formula_unit": 0.0, "largest_atomic_spin_moment_μB": 2.51}, "notes_on_the_results": {"notes": ["Relaxed RbCoF₃: space group Pm-3m, 5 atoms in the primitive cell, 14.55 Å³ per atom, 4.60 g/cm³", "Neighbours: Rb has 12 F at 2.95 Å [RbF₁₂ cuboctahedron]. Co has 6 F at 2.09 Å [CoF₆ octahedron]. F has 2 Co at 2.09 Å (180° apart) and 4 Rb at 2.95 Å. The shortest Rb–Co distance is 3.62 Å.", "Formation energy: −2.171 eV per atom, from bcc Rb (space group Im-3m), ferromagnetic hcp Co (space group P6_3/mmc) and F₂ molecules.", "Magnetism: antiferromagnetic, with no net moment. Spins are opposed in all of the Co–Co pairs at 4.17 Å and in none at 5.90 Å. The spins form alternating (111) layers, 2.4 Å apart. The pairs that F bridges at over 140° are Co–F–Co at 4.17 Å (180°), all opposed. The moments within atomic spheres, whose radii are about 0.4 of each atom's shortest bond and so grow with it, are Co ±2.51 μB.", "This is the lowest state found from 21 collinear starts. On one structure close to the final one, rougher runs with fewer k-points give the states these energies in meV per Co, by the share of Co–Co pairs that are opposed: this order (all at 4.17 Å), −188; 2/3 at 4.17 Å, −158; 1/3 at 4.17 Å, −124; parallel, 0. With each relaxed and with the full k-points, this state lies 82 meV per Co below parallel spins. In the list, the state at 0 is a metal.", "The starting symmetry leaves electrons in a partly filled degenerate level, so strains that split it were tried too, and led to this state. The crystal then relaxed back to that symmetry, or nearly.", "Parallel spins gain 105 meV per Co when they are relaxed from bonds that are long and short in turn from ion to ion, which the starting symmetry forbids. The comparison of the orders is with that state, and so holds a change of structure, and perhaps of the orbitals' filling, that the list's differences don't.", "Band gap (PBE): 0.73 eV, indirect. The least direct gap is 0.74 eV. That is in the zone of the magnetic cell, which is twice as large as the crystal's primitive cell and folds its bands."]}, "run_times": {"this_calculation": ["PBE single point, 16 runs (spin-polarised): from 2 s (5 atoms, 196 k-points, light settings) to 15 s (5 atoms, 1,372 k-points) on 4 vCPUs, summing to 2.1 min.", "PBE relaxation, 2 runs (5 atoms, spin-polarised): 14 s (500 k-points, 5 steps) and 25 s (9×9×9 k-mesh, 4 steps) on 4 vCPUs.", "PBE relaxation (5 atoms, 1,372 k-points, spin-polarised, 4 steps): 11 s on 16 vCPUs (AMD EPYC).", "PBE single point, 12 runs: from 5 s (10 atoms, 72 k-points, spin-polarised) to 47 s (10 atoms, 384 k-points, spin-polarised) on 4 vCPUs, summing to 3.8 min.", "PBE single point (10 atoms, 384 k-points, spin-polarised): 8 s on 16 vCPUs (AMD EPYC).", "PBE relaxation, 2 runs (spin-polarised, 5 steps): 7 s (10 atoms, 5×5×5 k-mesh) and 10 s (5 atoms, 9×9×9 k-mesh) on 4 vCPUs (AMD EPYC).", "PBE relaxation, 5 runs (spin-polarised): from 10 s (20 atoms, 64 k-points, 5 steps) to 23 s (10 atoms, 5×5×5 k-mesh, 5 steps) on 16 vCPUs, summing to 74 s.", "PBE single point with band energies (10 atoms, 320 k-points, bands at 102 k-points, spin-polarised): 10 s on 16 vCPUs (AMD EPYC).", "PBE single point with band energies (10 atoms, 320 k-points, bands at 29 k-points, spin-polarised): 29 s on 4 vCPUs (Intel Xeon).", "Together these used 57 vCPU-minutes."]}}